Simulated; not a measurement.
{"formula": "Cs3B6H12Se4Br", "space_group": "P6_3mc", "property": "point defect", "of": {"defect": "Se vacancy", "site_is_one_of": [["Se", "2b", "1/3", "2/3", 0.2765], ["Se", "6c", 0.2258, 0.7742, 0.5969]]}, "method": {"name": "DD-RSH-CAM supercell at one k-point, with the atoms held where r²SCAN left them after a search in PBEsol, and corrected for its size", "program": "VASP 6.6.1, with our DFT code for the band gap and the permittivities, and pydefect 0.10.1 for the correction", "known_error": "Seven anion vacancies' levels were 0.2 eV from measured ones on average."}, "notes": ["Charges from +2 to 0 were calculated, in a supercell of 104 atoms whose images lie 10.7 Å apart. There, at one mean-value k-point, away from Γ, VASP relaxed nine defect structures with PBEsol, and then, with r²SCAN, the best at each charge that the defect held. A relaxation stops, often at its first step in the second functional, once it is predicted to gain under 4 meV more in the first or 8 meV in the second, and that gain is counted. One that runs out of steps may have up to 50 meV left. The size correction (after Kumagai and Oba) uses a static permittivity of 5.4 to 5.9 by axis.", "The remaining notes are on the crystal's structure and ground state.", "The gap in r²SCAN is typically 20 to 30% too narrow, by our tests."], "caution": "Some of these results are doubtful; see the notes after them.", "structure": {"cell": {"a": 10.721, "c": 8.887}, "sites": [["Cs", "6c", 0.1558, 0.8442, 0], ["B", "6c", 0.2308, 0.7692, 0.3657], ["B", "6c", 0.4363, 0.5637, 0.6689], ["H", "6c", 0.4338, 0.5662, 0.8046], ["H", "6c", 0.4963, 0.5037, 0.6174], ["H", "12d", 0.1076, 0.4044, 0.3236], ["Se", "2b", "1/3", "2/3", 0.2765], ["Se", "6c", 0.2258, 0.7742, 0.5969], ["Br", "2a", 0, 0, 0.254]], "relaxed_in": "r²SCAN", "starting_structure": "a calculated one from the Materials Project"}, "values": {"stable_charges": null, "transition_levels": null}, "ground_state": {"method": "r²SCAN", "program": "our DFT code", "energy_above_hull_meV_per_atom": 0, "magnetic_order": "none"}, "notes_on_the_results": {"notes": ["VASP then ran DD-RSH-CAM on three of the defect's structures and on the perfect cell, with the atoms held. Those are the states that were stable in r²SCAN or might become so, and the hybrid hasn't tested any other charge. The valence-band top is the perfect cell's highest level, moved by r²SCAN's step from its k-point to the true top, and the gap of 7.1 eV is DD-RSH-CAM's by our DFT code. DD-RSH-CAM's share of exact exchange falls from 100% at short range to 32% at long range, which is the inverse of the crystal's electronic permittivity, and is half way between at 0.4 Å.", "Its levels in DD-RSH-CAM aren't settled, since not every run finished soundly.", "Counting from the valence-band top, the study from r²SCAN's energies, in HSE06's gap of 5.6 eV, has (+1/0) at 0.35 eV. That puts (+1/0) 5.27 eV below HSE06's conduction-band bottom.", "These further numbers aren't settled. By DD-RSH-CAM's own states, at +1 and 0, (+1/0) lies 1.26 eV above the valence-band top."]}, "run_times": {"this_property": ["Our DFT code, r²SCAN DFPT permittivity and Born charges with their ground state (52 atoms, 3×3×3 k-mesh, further k-points of its own for the field's response): 55 s on 16 vCPUs (AMD EPYC).", "Our DFT code, RPA@r²SCAN dielectric matrix at one q-point with its ground state (52 atoms, 1 k-point, 3,691 empty bands, 100 eV screening cutoff): 6.8 min on 16 vCPUs (Intel Xeon).", "Our DFT code, DD-RSH-CAM single point (52 atoms, 12 k-points): 2.2 min on 32 vCPUs (Intel Xeon).", "Our DFT code, DD-RSH-CAM's screened stand-in single point with band energies (52 atoms, 12 k-points, bands at 2 k-points): 5.4 min on 32 vCPUs (Intel Xeon).", "Our DFT code, r²SCAN single point (52 atoms, 3×3×3 k-mesh): 54 s on 4 vCPUs (Intel Xeon).", "Our DFT code, HSE06 single point with band energies (52 atoms, 12 k-points, bands at 2 k-points): 2.2 min on 32 vCPUs (AMD EPYC).", "Our DFT code, r²SCAN single point with band energies (52 atoms, 36 k-points, bands at 4 k-points): 12 s on 16 vCPUs (AMD EPYC).", "Our DFT code, r²SCAN DFPT Γ-point phonons, permittivity and Born charges with their ground state (52 atoms, 3×3×3 k-mesh, further k-points of its own for the field's response): 4.3 min on 16 vCPUs (Intel Xeon).", "pydefect, finite-size charge corrections, 8 runs: 2 to 3 s each on 4 vCPUs (AMD EPYC), summing to 21 s.", "Its runs, timed or not, include those on the perfect crystal, and the semilocal search for the defect's structures."]}}